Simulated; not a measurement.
{"formula": "TaHS", "space_group": "P-3m1", "property": "plasma frequency and Fermi velocity", "method": {"name": "r²SCAN+rVV10", "program": "The DFT code and BoltzTraP2 26.3.1", "known_error": "In our tests on 28 metals, its plasma frequencies missed the measured ones by 13% in the median and were mostly too high, most of all in the magnets Fe and FeSn, at 1.7 and 2.6 times the measured."}, "notes": ["BoltzTraP2 interpolated the bands from 680 irreducible k-points. The sums over the Fermi surface are at 300 K, without spin–orbit coupling. The plasma frequency is Drude's, unscreened. All electrons are taken to have one mean free path λ, which isn't calculated. Correlations that make electrons heavier are left out."], "caution": "Some of these results are doubtful; see the notes after them.", "values": {"plasma_frequency_eV": 0.89, "rms_fermi_velocity_1e5_m_per_s": 1.7, "resistivity_times_mean_free_path_1e-16_ohm_m2": 134, "lowest_plasma_frequency_eV": 0.35, "highest_plasma_frequency_eV": 1.06, "resistivity_times_mean_free_path_along_best_axis_1e-16_ohm_m2": 100, "resistivity_times_mean_free_path_along_worst_axis_1e-16_ohm_m2": 409}, "structure": {"cell": {"a": 3.229, "c": 8.979}, "sites": [["Ta", "2d", "1/3", "2/3", 0.1467], ["H", "2c", 0, 0, 0.1014], ["S", "2d", "1/3", "2/3", 0.6752]], "relaxed_in": "r²SCAN+rVV10", "starting_structure": "a calculated one from the Alexandria database"}, "ground_state": {"method": "r²SCAN+rVV10", "program": "dft", "energy_above_hull_meV_per_atom": 0, "magnetic_order": "none"}, "notes_on_the_results": {"notes": ["The plasma frequency is 1.06 eV in the ab plane and 0.35 along c, with a root mean square of 0.89. On their own k-mesh, these sums have 0.14 states per eV and atom at the Fermi level.", "The resistivity times λ is 100 × 10⁻¹⁶ Ω m² in the ab plane and 409 along c, with a harmonic mean of 134.", "In this method it has few carriers, whose number rests on a slight overlap of the bands, so these figures are only rough.", "The remaining notes are on the crystal's structure and ground state.", "The ground state's bands, in r²SCAN+rVV10, touch or overlap only slightly, and that functional can close a real gap."]}, "run_times": {"this_property": ["r²SCAN+rVV10 single point with band energies (6 atoms, 576 k-points, bands at 100 k-points): 8 s on 4 vCPUs (Intel Xeon).", "r²SCAN+rVV10 single point with band energies, 4 runs (6 atoms, 576 k-points): from 5 s (bands at 320 k-points) to 11 s (bands at 680 k-points) on 16 vCPUs (Intel Xeon), summing to 29 s.", "BoltzTraP2, band interpolation and Boltzmann transport, 3 runs (6 atoms, 2 bands): from 3 s (100 irreducible k-points) to 5 s (680 irreducible k-points) on 4 vCPUs (AMD EPYC), summing to 12 s.", "Together these used 9.1 vCPU-minutes."]}}